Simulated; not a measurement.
{"formula": "BaVSi2O7", "space_group": "Cmcm", "property": "phonon spectrum", "method": {"name": "harmonic phonons by finite displacements in r²SCAN+U", "program": "The DFT code for the forces and phonopy 4.13 for the interpolation, with our own scripts for the force constants and sums", "known_error": "In our tests of r²SCAN on magnetic insulators, mostly with a U, the highest optical frequency at Γ, without any longitudinal shift, was typically 1% from the measured one and at worst 35% (17 crystals), and the entropy, which lacks the spins' part, up to 22% too low (4)."}, "notes": ["The force constants are from frozen waves at 8 distinct wavevectors, on a superlattice that is at least 10 Å across.", "Its magnetic state has less symmetry than its space group, as has any distortion that comes with it, which can split modes, and where it makes two kinds of one named point, the softer is listed.", "The LO–TO splitting is from Born charges and ε∞ found by perturbation theory with PBEsol+U, on the crystal as relaxed in PBEsol+U, with a U of 2.4 eV on V, so the longitudinal modes and the highest frequency are less sure than the rest.", "The optical frequencies at Γ are without the shift of the longitudinal modes.", "The sums over the modes are given whether or not the crystal survives to each temperature, and leave out anharmonicity, thermal expansion and the spins' part.", "An instability between the calculated wavevectors could be missed, as could a weak one to a uniform strain.", "The Debye temperature is that of a Debye spectrum with the same mean frequency, and can lie far from the usual one, which rests on the sound waves.", "The dispersion's lines are in the reciprocal axes of the conventional cell, and run from Γ up to the wave that doubles the primitive cell. A point with * is interpolated, which is least sure for the lowest branches, and can make a real mode imaginary. At ζ = 0 the longitudinal modes have their shift for that direction. The moments make some equivalent directions unlike. Each line is only one of those, and its indices don't say which.", "Wavevectors q are in the reciprocal axes of the conventional cell. After ≡ comes the shortest equivalent one.", "The remaining notes are on the crystal's structure and ground state.", "The crystal's relaxation began in space group Ama2 with 22 atoms in the primitive cell, and ended within 0.03 Å of the higher symmetry of space group Cmcm.", "r²SCAN+U can choose the wrong magnetic order, or give one to a crystal that really has none.", "A U can give moments to a compound with one d electron that really has none, as it does the metal SrVO₃, and VO₂, whose ions really pair."], "structure": {"cell": {"a": 5.357, "b": 15.298, "c": 7.099}, "sites": [["Ba", "4c", 0, 0.2933, 0.25], ["V", "4c", 0, 0.6047, 0.25], ["Si", "8f", 0, 0.1038, 0.5237], ["O", "4a", 0, 0, 0], ["O", "4c", 0, 0.5003, 0.25], ["O", "4c", 0, 0.869, 0.25], ["O", "16h", 0.2498, 0.1472, 0.0624]], "relaxed_in": "r²SCAN+U (U = 1 eV on V)", "starting_structure": "a calculated one from the Materials Project"}, "values": {"has_imaginary_modes": false, "highest_frequency_cm-1": 1281, "optical_frequencies_at_gamma_cm-1": [82, 93, 99, 110, 112, 123, 128, 137, 140, 146, 150, 158, 160, 170, 177, 197, 206, 213, 215, 247, 252, 269, 274, 351, 352, 354, 358, 364, 378, 384, 386, 397, 411, 412, 419, 427, 430, 442, 444, 469, 481, 500, 523, 534, 536, 590, 642, 694, 789, 883, 913, 926, 927, 937, 938, 967, 969, 995, 1022, 1033, 1043, 1193, 1224], "highest_longitudinal_frequency_at_gamma_cm-1": 1279, "frequencies_at_zone_boundary_cm-1": {"q = (1, 0, 0) ≡ (0, 1, 0)": [55, 55, 61, 65, 92, 107, 112, 117, 121, 125, 128, 148, 151, 152, 170, 171, 176, 176, 196, 206, 217, 217, 241, 253, 267, 275, 338, 339, 347, 356, 370, 378, 384, 394, 400, 410, 411, 418, 425, 430, 434, 447, 465, 483, 519, 528, 541, 572, 597, 645, 693, 798, 884, 910, 924, 928, 936, 939, 961, 968, 996, 1032, 1036, 1047, 1196, 1281], "q = (0, 0, 1/2)": [60, 60, 80, 80, 108, 108, 123, 123, 131, 131, 151, 151, 162, 162, 165, 165, 170, 170, 217, 217, 220, 220, 241, 241, 270, 270, 300, 300, 342, 342, 368, 368, 374, 374, 406, 406, 408, 408, 463, 463, 494, 494, 495, 495, 507, 507, 543, 543, 599, 599, 749, 749, 927, 927, 936, 936, 941, 941, 954, 954, 1029, 1029, 1048, 1048, 1208, 1208], "q = (1/2, 1/2, 0)": [63, 87, 91, 91, 101, 113, 115, 124, 127, 148, 154, 156, 157, 168, 179, 185, 205, 211, 216, 237, 239, 257, 264, 282, 292, 298, 321, 328, 334, 335, 340, 361, 364, 368, 389, 401, 406, 413, 417, 430, 436, 474, 490, 500, 512, 524, 541, 562, 606, 637, 685, 774, 866, 899, 919, 946, 947, 967, 981, 993, 1008, 1028, 1066, 1070, 1192, 1218], "q = (1/2, 1/2, 1/2)": [81, 81, 101, 101, 106, 106, 124, 124, 132, 132, 141, 141, 156, 156, 181, 181, 193, 193, 219, 219, 265, 265, 275, 275, 302, 302, 329, 329, 338, 338, 343, 343, 365, 365, 387, 387, 395, 395, 438, 438, 493, 493, 501, 501, 513, 513, 557, 557, 581, 581, 733, 733, 886, 886, 937, 937, 950, 950, 990, 990, 1028, 1028, 1056, 1056, 1205, 1205], "q = (1, 0, 1/2) ≡ (0, 1, 1/2)": [85, 85, 93, 93, 96, 96, 118, 118, 136, 136, 158, 158, 159, 159, 165, 165, 167, 167, 217, 217, 219, 219, 246, 246, 275, 275, 301, 301, 332, 332, 366, 366, 369, 369, 401, 401, 415, 415, 437, 437, 491, 491, 506, 506, 509, 509, 555, 555, 604, 604, 749, 749, 927, 927, 936, 936, 937, 937, 944, 944, 1032, 1032, 1036, 1036, 1226, 1226]}, "dispersion_cm-1": {"(ζ, 0, 0)": {"ζ = 0": [0, 0, 0, 82, 93, 99, 110, 112, 123, 137, 140, 143, 146, 150, 158, 160, 170, 177, 197, 206, 213, 215, 247, 252, 269, 275, 351, 352, 354, 358, 378, 384, 386, 397, 411, 411, 419, 427, 430, 442, 444, 447, 469, 481, 500, 523, 534, 537, 590, 642, 694, 789, 883, 913, 926, 927, 938, 967, 969, 995, 1022, 1033, 1043, 1057, 1193, 1224], "ζ = 1/2*": [70, 80, 91, 93, 101, 113, 115, 124, 126, 142, 154, 157, 162, 168, 179, 185, 206, 211, 215, 237, 239, 257, 264, 282, 292, 297, 321, 329, 333, 336, 342, 361, 364, 365, 389, 402, 407, 413, 416, 429, 436, 474, 489, 502, 510, 529, 536, 563, 606, 637, 685, 774, 866, 899, 919, 945, 947, 967, 981, 993, 1008, 1028, 1068, 1069, 1192, 1218], "ζ = 1": [55, 55, 61, 65, 92, 107, 112, 117, 121, 125, 128, 148, 151, 152, 170, 171, 176, 176, 196, 206, 217, 217, 241, 253, 267, 275, 338, 339, 347, 356, 370, 378, 384, 394, 400, 410, 411, 418, 425, 430, 434, 447, 465, 483, 519, 528, 541, 572, 597, 645, 693, 798, 884, 910, 924, 928, 936, 939, 961, 968, 996, 1032, 1036, 1047, 1196, 1281]}, "(0, ζ, 0)": {"ζ = 0": [0, 0, 0, 82, 93, 99, 110, 115, 123, 128, 140, 146, 150, 158, 160, 167, 170, 177, 197, 206, 213, 215, 249, 252, 269, 274, 351, 352, 354, 358, 364, 378, 384, 386, 397, 412, 412, 419, 427, 430, 442, 444, 469, 481, 500, 534, 536, 572, 590, 651, 694, 789, 883, 913, 926, 927, 937, 938, 967, 969, 995, 1033, 1038, 1043, 1193, 1279], "ζ = 1/2*": [30, 33, 60, 73, 88, 92, 111, 119, 121, 128, 144, 149, 150, 151, 164, 166, 175, 177, 197, 206, 215, 216, 245, 253, 268, 274, 344, 346, 352, 354, 368, 378, 385, 388, 403, 408, 415, 415, 427, 429, 438, 446, 467, 482, 510, 530, 539, 572, 593, 648, 694, 793, 884, 912, 925, 928, 936, 939, 964, 968, 995, 1033, 1037, 1045, 1194, 1280], "ζ = 1": [55, 55, 61, 65, 92, 107, 112, 117, 121, 125, 128, 148, 151, 152, 170, 171, 176, 176, 196, 206, 217, 217, 241, 253, 267, 275, 338, 339, 347, 356, 370, 378, 384, 394, 400, 410, 411, 418, 425, 430, 434, 447, 465, 483, 519, 528, 541, 572, 597, 645, 693, 798, 884, 910, 924, 928, 936, 939, 961, 968, 996, 1032, 1036, 1047, 1196, 1281]}, "(0, 0, ζ)": {"ζ = 0": [0, 0, 0, 82, 93, 99, 112, 112, 123, 128, 137, 146, 150, 154, 158, 160, 170, 177, 197, 206, 213, 215, 247, 254, 269, 274, 351, 352, 354, 358, 364, 383, 384, 386, 397, 411, 412, 419, 430, 442, 444, 461, 469, 481, 523, 534, 536, 556, 590, 642, 694, 789, 913, 926, 927, 935, 937, 938, 967, 969, 1022, 1033, 1043, 1048, 1193, 1224], "ζ = 1/4*": [33, 49, 79, 87, 89, 106, 117, 117, 119, 122, 139, 155, 156, 160, 164, 164, 170, 171, 209, 215, 217, 232, 237, 237, 256, 258, 339, 344, 348, 352, 365, 369, 374, 380, 398, 400, 410, 418, 443, 464, 465, 468, 485, 491, 525, 525, 527, 555, 589, 625, 714, 778, 922, 926, 927, 937, 937, 942, 959, 965, 1023, 1038, 1040, 1050, 1197, 1220], "ζ = 1/2": [60, 60, 80, 80, 108, 108, 123, 123, 131, 131, 151, 151, 162, 162, 165, 165, 170, 170, 217, 217, 220, 220, 241, 241, 270, 270, 300, 300, 342, 342, 368, 368, 374, 374, 406, 406, 408, 408, 463, 463, 494, 494, 495, 495, 507, 507, 543, 543, 599, 599, 749, 749, 927, 927, 936, 936, 941, 941, 954, 954, 1029, 1029, 1048, 1048, 1208, 1208]}}, "density_of_states": {"bin_width_cm-1": 100, "percent_of_modes": [7, 20, 13, 15, 12, 8, 2, 2, 2, 10, 6, 1, 2]}, "mean_frequency_cm-1": 462, "mean_frequency_by_element_cm-1": {"Ba": 108, "V": 356, "Si": 600, "O": 488}, "debye_temperature_of_the_mean_frequency_K": 886, "widest_gap_cm-1": 118, "branch_groups": [{"branches": 48, "range_cm-1": [0, 573], "kinetic_energy_percent": {"O": 64, "Ba": 12, "Si": 12, "V": 11}}, {"branches": 2, "range_cm-1": [580, 651], "kinetic_energy_percent": {"Si": 57, "O": 40}}, {"branches": 2, "range_cm-1": [685, 798], "kinetic_energy_percent": {"Si": 71, "O": 28}}, {"branches": 12, "range_cm-1": [866, 1074], "kinetic_energy_percent": {"O": 69, "Si": 26}}, {"branches": 2, "range_cm-1": [1192, 1281], "kinetic_energy_percent": {"O": 81, "Si": 19}}], "zero_point_energy_meV_per_atom": 85.9, "vibrational_free_energy_meV_per_atom": {"50 K": 86, "100 K": 84, "200 K": 76, "298 K": 61, "600 K": -16, "1000 K": -171}, "vibrational_entropy_J_per_K_mol_atoms": {"50 K": 1.1, "100 K": 4.4, "200 K": 11.4, "298 K": 17.4, "600 K": 31.1, "1000 K": 42.8}, "isochoric_heat_capacity_J_per_K_mol_atoms": {"50 K": 2.7, "100 K": 7.1, "200 K": 13.2, "298 K": 16.9, "600 K": 21.8, "1000 K": 23.7}, "isochoric_specific_heat_at_298_K_J_per_g_K": 0.52, "mean_on_site_force_constant_N_per_m": {"Ba": 112, "V": 566, "Si": 752, "O": 323}, "rms_displacement_along_one_axis_at_298_K_Å": {"Ba": 0.079, "V": 0.069, "Si": 0.066, "O": 0.094}, "rms_displacement_along_one_axis_at_0_K_Å": {"Ba": 0.036, "V": 0.038, "Si": 0.04, "O": 0.059}, "rms_displacement_by_axis_at_298_K_Å": {"Ba": {"a": 0.075, "b": 0.089, "c": 0.072}, "V": {"a": 0.061, "b": 0.081, "c": 0.063}, "Si": {"a": 0.063, "b": 0.073, "c": 0.06}, "O": {"a": 0.092, "b": 0.095, "c": 0.094}}}, "ground_state": {"method": "r²SCAN+U", "program": "dft", "energy_above_hull_meV_per_atom": 0, "magnetic_order": "antiferromagnetic"}, "notes_on_the_results": {"notes": ["The zone's boundary is listed only where a wave doubles the cell. The softest mode there has 49% of its kinetic energy on Ba, 26% on O, 14% on V and 11% on Si, and moves the atoms mostly along a. Ba moves furthest.", "The forces are those of its calculated antiferromagnetic order at 0 K."]}, "run_times": {"this_property": ["r²SCAN+U single point, 169 runs (spin-polarised): from 18 s (44 atoms, 24 k-points) to 80 s (88 atoms, 12 k-points) on 16 vCPUs (AMD EPYC), summing to 2.3 h.", "PBEsol+U single point, 3 runs (44 atoms, spin-polarised): from 16 s (18 k-points) to 29 s (72 k-points) on 16 vCPUs (AMD EPYC), summing to 62 s.", "PBEsol+U search for the lowest filling of the orbitals (44 atoms, 6 k-points, spin-polarised, light settings): 18 s on 4 vCPUs (AMD EPYC).", "PBEsol+U relaxation (44 atoms, 18 k-points, spin-polarised, 6 steps): 33 s on 16 vCPUs (AMD EPYC).", "PBEsol+U single point with band energies, 2 runs (44 atoms, 72 k-points, spin-polarised): 56 s (bands at 49 k-points) and 75 s (bands at 56 k-points) on 16 vCPUs (AMD EPYC).", "PBEsol+U DFPT permittivity and Born charges with their ground state (44 atoms, 24 k-points, 32-point k-mesh for the field's response in a reduced basis, spin-polarised): 10 min on 16 vCPUs (AMD EPYC).", "phonopy, phonon spectrum and thermal properties from given force constants (22 atoms): 6 s on 4 vCPUs (AMD EPYC).", "phonopy, phonon density of states from given force constants (22 atoms): 3 s on 4 vCPUs (AMD EPYC).", "phonopy, phonon dispersion from given force constants (22 atoms): 2 s on 4 vCPUs (AMD EPYC).", "Together these used 40 vCPU-hours."]}}